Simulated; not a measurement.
{"formula": "FrVN2", "space_group": "Fd-3m", "property": "spin–orbit splittings at the band edges", "method": {"name": "r²SCAN with spin–orbit coupling", "program": "dft", "known_error": "In our tests on 11 semiconductors with no atom heavier than tellurium, r²SCAN's split-off energies were typically 5% under the measured ones (in Carrier and Wei, arXiv:cond-mat/0403409), while its gaps are usually too narrow, and its spin splittings have had only one test against measurement (Sakano et al., arXiv:1205.3005)."}, "notes": ["The bands, and so the gap, were made self-consistent with spin–orbit coupling, with no atom moved.", "The crystal has an inversion, which with time reversal keeps every level twofold, so no band's spins are split.", "The remaining notes are on the crystal's structure and ground state.", "Nearly all the compounds of Fr from which the hull is built are copies of like elements' compounds, so a missing competing phase is likelier than usual."], "values": {"r²SCAN_gap_without_the_coupling_eV": 0.75, "r²SCAN_gap_with_the_coupling_eV": 0.74, "valence_top_at": "L", "conduction_bottom_at": "Γ", "valence_spin_splitting_meV": 0, "valence_spin_splitting_coefficient_α_eV_Å": 0, "conduction_spin_splitting_meV": 0, "conduction_spin_splitting_coefficient_α_eV_Å": 0}, "structure": {"origin_choice": 2, "cell": {"a": 8.374}, "sites": [["Fr", "8a", 0.125, 0.125, 0.125], ["V", "8b", 0.375, 0.375, 0.375], ["N", "16d", 0.5, 0.5, 0.5]], "relaxed_in": "r²SCAN", "starting_structure": "a guess, made by putting other elements into another crystal's structure, with its cell estimated from like compounds, by learned potentials and a fit to DFT's volumes"}, "ground_state": {"method": "r²SCAN", "program": "dft", "energy_above_hull_meV_per_atom": 0, "magnetic_order": "none"}, "notes_on_the_results": {"notes": ["Without the coupling, neither edge is a threefold level that lies clear of the other bands, so no split-off energy is given.", "The remaining notes are on the crystal's structure and ground state.", "At its size, the gap in r²SCAN is typically 20 to 40% too narrow, by our tests, and can be under half the real one."]}, "run_times": {"this_property": ["r²SCAN+SOC single point with band energies (8 atoms, 5×5×5 k-mesh, with a search for the band edges over many further k-points): 28 s on 16 vCPUs (Intel Xeon)."]}}